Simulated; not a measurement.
{"formula": "Sc4BiSbSe2", "space_group": "P2/m", "property": "Mössbauer parameters", "of": {"nucleus": "121Sb"}, "method": {"name": "r²SCAN", "program": "dft", "known_error": "In our tests its isomer shifts missed 16 measured ones by 0.5 mm/s on average, and its quadrupole couplings missed 83 measured ones of various elements, three of them Sb's, by 10% in the median."}, "notes": ["The parameters are for atoms at rest. Velocities are for the γ ray of 37.13 keV. The coupling is eQVzz, for the ground level's tabulated quadrupole moment Q of −543 mb (Stone, IAEA, INDC(NDS)-0833, 2021).", "The isomer shift is against InSb, from the density at the nucleus by a straight line that is fitted to the measured shifts of 16 sites. In our tests that line put InSb itself at +0.47 mm/s, and not at zero. How well it ranks similar crystals hasn't been tested.", "Spin–orbit coupling is left out, which can move the gradients at and beside Bi and Sb. In our tests it moved some heavy elements' by next to nothing, and Bi's in Bi₂Se₃ by over half."], "structure": {"cell": {"a": 6.968, "b": 4.013, "c": 7.033, "beta": 109.26}, "sites": [["Sc", "2m", 0.249, 0, 0.7342], ["Sc", "2n", 0.2621, 0.5, 0.2704], ["Bi", "1a", 0, 0, 0], ["Sb", "1e", 0.5, 0.5, 0], ["Se", "1f", 0, 0.5, 0.5], ["Se", "1g", 0.5, 0, 0.5]], "relaxed_in": "r²SCAN", "starting_structure": "a calculated one from the Alexandria database"}, "values": {"sites": {"Sb": {"isomer_shift_mm_per_s": 1.51, "quadrupole_coupling_mm_per_s": 0.2, "Vzz_1e21_V_per_m2": -0.45, "asymmetry": 0.5, "Vzz_axis": "at 46° to its shortest bond (to Sc)"}}}, "ground_state": {"method": "r²SCAN", "program": "dft", "energy_above_hull_meV_per_atom": 47, "magnetic_order": "none"}, "notes_on_the_results": {"notes": ["By Löwdin's projections, Sb's valence shell holds 1.59 s and 4.10 p electrons, of which the p orbital along the axis of Vzz holds 1.39 electrons, and the two across it 1.36 each on average. These counts move charge from anions to cations, so they compare only between sites with like neighbours, and to about 0.03 electron. In our tests an imbalance of under 0.2 electron followed the gradient poorly. In a few test crystals an s electron was worth about −19 mm/s of shift, and a p electron +1."]}, "run_times": {"this_property": ["r²SCAN single point with electric field gradients, 2 runs (8 atoms): 20 s (1,008 k-points) and 34 s (2,000 k-points) on 16 vCPUs (AMD EPYC).", "r²SCAN single point (8 atoms, 432 k-points): 12 s on 16 vCPUs (AMD EPYC).", "Together these used 18 vCPU-minutes."]}}